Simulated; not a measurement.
{"formula": "ZrNiAs", "space_group": "P-6m2", "property": "relaxed structure and formation energy", "method": {"name": "r²SCAN", "program": "dft", "known_error": "On compounds other than oxides and halides in our tests, it missed measured formation enthalpies by 0.06 eV per atom and volumes by 1.6% on average. Its competing phases and elements may have used any of our builds. Put on one zero, their energies agreed within 0.13 meV per atom in nine of ten, but about one magnetic run in fifty ended in another state."}, "notes": ["A learned potential took the relaxation's first steps, and DFT finished it. No distortion of lower symmetry was looked for, except any that an order of spins or orbitals brings, so the crystal may be unstable against one.", "The hull is built from a list of measured and predicted phases of these elements, in the same method. Most of those were relaxed by a learned potential and then loosely by DFT, which in a few left the potential's cell as it was.", "In our tests the cohesive energies of 22 transition metals missed by 0.4 eV per atom on average, and a compound carries its elements' errors in proportion.", "The states at the Fermi level are averaged over about 0.1 eV.", "The formation energy is relative to ω-Zr (lower in r²SCAN than its usual form), ferromagnetic fcc Ni and black As (not its usual form)."], "structure": {"cell": {"a": 3.892, "c": 3.652}, "sites": [["Zr", "1a", 0, 0, 0], ["Ni", "1d", "1/3", "2/3", 0.5], ["As", "1f", "2/3", "1/3", 0.5]], "relaxed_in": "r²SCAN", "before_relaxation": {"source": "a calculated one from the Alexandria database", "space_group": "P-6m2", "cell": {"a": 3.936, "c": 3.642}, "sites": [["Zr", "1a", 0, 0, 0], ["Ni", "1d", "1/3", "2/3", 0.5], ["As", "1f", "2/3", "1/3", 0.5]]}}, "values": {"formation_energy_eV_per_atom": -0.965, "energy_above_hull_meV_per_atom": 0, "cohesive_energy_eV_per_atom": 5.37, "band_gap_eV": 0.0, "states_at_fermi_level_per_eV_per_atom": 0.65, "unenhanced_sommerfeld_coefficient_mJ_per_K2_per_mol_of_atoms": 1.52, "density_g_per_cm3": 7.79, "volume_Å3_per_atom": 15.97, "magnetic_order": "none", "dimensions_of_bonding": 3, "is_polar": false, "nearest_neighbours_Å": {"Ni–As": 2.25, "Zr–Ni": 2.9}, "neighbours": {"Zr": "6 Ni at 2.90 Å, 6 As at 2.90 Å and 2 Zr at 3.65 Å [ZrAs₆ trigonal prism]", "Ni": "3 As at 2.25 Å and 6 Zr at 2.90 Å [NiAs₃ trigonal plane]", "As": "3 Ni at 2.25 Å and 6 Zr at 2.90 Å"}, "shortest_distances_of_other_pairs_Å": {"Ni–Ni": 3.65}, "lowest_mixture_of_other_formulas": [{"formula": "Zr2NiAs2", "space_group": "P6_3/mmc", "share_of_atoms": 0.637, "formation_energy_eV_per_atom": -1.142, "structure_is_from": "the Materials Project"}, {"formula": "Zr3Ni7As4", "space_group": "C2/m", "share_of_atoms": 0.275, "formation_energy_eV_per_atom": -0.725, "structure_is_by_analogy": true}, {"formula": "Zr2Ni7", "space_group": "C2/m", "share_of_atoms": 0.088, "formation_energy_eV_per_atom": -0.402, "structure_is_from": "the Materials Project"}], "energy_above_that_mixture_meV_per_atom": -3}, "notes_on_the_results": {"notes": ["Through its 6 As, Zr shares faces with 2 Zr, edges with 6 Zr and 6 Ni, and corners with 12 Zr (Zr–As–Zr 134°) and 6 Ni. Through its 3 As, Ni shares edges with 6 Zr, and corners with 6 Zr and 6 Ni (Ni–As–Ni 120°).", "Another structure of this formula, one from Alexandria in space group Imm2, lies 2 meV per atom above the crystal, which counts as a tie, and has nearly the same volume.", "No lower state came from starting with parallel or opposed spins."]}, "run_times": {"relaxation_and_ground_state": ["The learned potential PET-OMat, first guess at the structure, which DFT may not use (3 atoms): 6 s on 4 vCPUs (AMD EPYC).", "r²SCAN single point, 9 runs: from 6 s (3 atoms, 810 k-points, light settings) to 32 s (6 atoms, 500 k-points, spin-polarised, light settings) on 4 vCPUs (Intel Xeon), summing to 2.2 min.", "r²SCAN relaxation, 2 runs (3 atoms): 11 s (10×10×10 k-mesh, 5 steps) and 28 s (5,202 k-points, 4 steps) on 4 vCPUs (Intel Xeon).", "r²SCAN single point with band energies (3 atoms, 1,100 k-points, bands at 350 k-points): 15 s on 4 vCPUs (Intel Xeon).", "Together these used 13 vCPU-minutes."]}}